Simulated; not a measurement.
{"formula": "Ag2PdGeSe4", "space_group": "I-4", "property": "orbital make-up of the electronic states", "method": {"name": "r²SCAN+rVV10, with Löwdin's projections of the states", "program": "our DFT code", "known_error": "In our tests on 61 crystals, our DFT code and VASP agreed within 0.05 eV on a centre and 1 point on a share nine times in ten, but another choice of orbitals often changes a share by 10 to 60% of itself, and typically moves a centre by 0.1 eV, or by 0.3 for an early metal's d and 0.7 for a metal's p."}, "notes": ["Our DFT code projects the states on free atoms' orbitals, made orthogonal by Löwdin's method, and our own script averages over energy, so counts and shares are approximate.", "A shell's centre is the mean energy of the middle 80% of its filled states, over all its element's atoms, and its marks are the means around their 10% and 90% points. Its count includes its share of the bonds, so a formally empty shell has one too.", "Energies are from the Fermi level, and states are counted down to −12 eV, or −17 for Ge 4s, Ge 4p and Se 4p. A shell may have gaps between its marks, so its centre is a mean and needn't be a level. Weight in a distant band can pull a mark far out, and the centre too.", "Densities of states are of both spins, and are converged to about 5%, except beside narrow peaks and in dips. Those at the Fermi level are averaged over about 0.1 eV, so beside a steep edge they take in its tail.", "The rest of the states lies in shells that aren't named, such as most elements' outer s, or in no orbital, as between the atoms. Most metals' empty p shells aren't projected on, so their neighbours' counts and shares take in part of that weight.", "These states are calculated without spin–orbit coupling, which would split Se 4p."], "structure": {"cell": {"a": 5.764, "c": 11.741}, "sites": [["Ag", "2a", 0, 0, 0], ["Ag", "2c", 0, 0.5, 0.25], ["Pd", "2b", 0, 0, 0.5], ["Ge", "2d", 0, 0.5, 0.75], ["Se", "8g", 0.2248, 0.2546, 0.6276]], "relaxed_in": "r²SCAN+rVV10", "starting_structure": "a calculated one from the Alexandria database"}, "values": {"filled_shells": {"Ag 4d": {"electrons_per_atom": 9.8, "centre_eV": -4.02, "lower_mark_eV": -5.1, "upper_mark_eV": -2.2}, "Pd 4d": {"electrons_per_atom": 9.1, "centre_eV": -2.56, "lower_mark_eV": -4.6, "upper_mark_eV": -0.6}, "Ge 4s": {"electrons_per_atom": 1.4, "centre_eV": -9.84, "lower_mark_eV": -14.7, "upper_mark_eV": -5.1}, "Ge 4p": {"electrons_per_atom": 2.2, "centre_eV": null, "lower_mark_eV": null, "upper_mark_eV": -1.7}, "Se 4p": {"electrons_per_atom": 4.5, "centre_eV": -3.5, "lower_mark_eV": -5.8, "upper_mark_eV": -0.7}}, "states_at_the_fermi_level_per_eV_per_atom": 0.74, "mean_states_per_eV_per_atom_in_ranges_from_the_fermi_level": {"−1.5 to 0 eV": 0.64, "−0.3 to 0 eV": 0.64, "0 to 0.3 eV": 0.7, "0 to 1.5 eV": 0.19}, "shares_at_the_fermi_level_percent": {"Se 4p": 57, "Pd 4d": 28, "Ag 4d": 8, "Ge 4p": 2, "Ge 4s": 1, "the rest": 5}, "states_at_the_fermi_level_per_eV_per_atom_of_its_element": {"Ag 4d": 0.24, "Pd 4d": 1.64, "Ge 4s": 0.034, "Ge 4p": 0.097, "Se 4p": 0.84}}, "ground_state": {"method": "r²SCAN+rVV10", "program": "our DFT code", "energy_above_hull_meV_per_atom": 143, "magnetic_order": "none"}, "notes_on_the_results": {"notes": ["Part of Ge 4p lies far down, among the s bands, which pull its lower mark down to −13.7 eV, and can pull its centre too, which comes out at −5.90 eV, so neither is given as a value.", "Within 1.5 eV of the Fermi level the density of states, per eV and atom and averaged over about 0.1 eV, is highest (1.01) at −1.45 eV. Unaveraged, it is under 0.002, as in a gap or a very light band, from about +0.57 to +0.92 eV."]}, "run_times": {"this_property": ["Our DFT code, r²SCAN+rVV10 single point with density of states (8 atoms, 7×7×7 k-mesh, 13×13×13 k-mesh for the density of states): 50 s on 16 vCPUs (AMD EPYC)."]}}